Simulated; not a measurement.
{"formula": "Ti2Ru5GeB2", "space_group": "P4/mbm", "property": "relaxed structure and formation energy", "method": {"name": "r²SCAN", "program": "dft", "known_error": "On alloys and other crystals with few anions or none in our tests, it missed measured formation enthalpies by 0.05 eV per atom and volumes by 1.5% on average. Its competing phases and elements may have used any of our builds. Put on one zero, their energies agreed within 0.13 meV per atom in nine of ten, but about one magnetic run in fifty ended in another state."}, "notes": ["A learned potential took the relaxation's first steps, and DFT finished it. No distortion of lower symmetry was looked for, except any that an order of spins or orbitals brings, so the crystal may be unstable against one.", "The hull is built from a list of measured and predicted phases of these elements, in the same method. Most of those were relaxed by a learned potential and then loosely by DFT, which in a few left the potential's cell as it was.", "In our tests the cohesive energies of 22 transition metals missed by 0.4 eV per atom on average, and a compound carries its elements' errors in proportion.", "The states at the Fermi level are averaged over about 0.1 eV.", "A label such as Ru1 counts that element's sites, in the structure's order.", "Our list of phases has no other structure of this formula, so none was compared."], "values": {"formation_energy_eV_per_atom": -0.649, "energy_above_hull_meV_per_atom": 0, "cohesive_energy_eV_per_atom": 6.36, "band_gap_eV": 0.0, "states_at_fermi_level_per_eV_per_atom": 0.44, "unenhanced_sommerfeld_coefficient_mJ_per_K2_per_mol_of_atoms": 1.05, "density_g_per_cm3": 9.28, "volume_Å3_per_atom": 12.44, "magnetic_order": "none", "dimensions_of_bonding": 3, "is_polar": false, "nearest_neighbours_Å": {"Ru–B": 2.16, "Ru–Ge": 2.53, "Ti–B": 2.6}, "neighbours": {"Ti": "3 B (1 at 2.60 and 2 at 2.78 Å), 10 Ru (2 at 2.70, 4 at 2.77 and 4 at 2.90 Å) and 2 Ti at 2.97 Å", "Ru1": "4 B at 2.20 Å, 4 Ti at 2.70 Å and 6 Ru (4 at 2.72 and 2 at 2.97 Å)", "Ru2": "2 B at 2.16 Å (87° apart), 2 Ge at 2.53 Å, 6 Ru at 2.72 to 2.97 Å and 4 Ti (2 at 2.77 and 2 at 2.90 Å)", "Ge": "8 Ru at 2.53 Å [cube]", "B": "6 Ru (4 at 2.16 and 2 at 2.20 Å) and 3 Ti (1 at 2.60 and 2 at 2.78 Å)"}, "shortest_distances_of_other_pairs_Å": {"Ge–Ge": 2.97, "Ti–Ge": 3.38}, "lowest_mixture_of_other_formulas": [{"formula": "Ru2TiGe", "space_group": "Fm-3m", "share_of_atoms": 0.4, "formation_energy_eV_per_atom": -0.764, "structure_is_from": "the Materials Project"}, {"formula": "TiB2", "space_group": "P6/mmm", "share_of_atoms": 0.3, "formation_energy_eV_per_atom": -1.115, "structure_is_from": "the Materials Project"}, {"formula": "Ru", "share_of_atoms": 0.3}], "energy_above_that_mixture_meV_per_atom": -9}, "structure": {"cell": {"a": 9.15, "c": 2.972}, "sites": [["Ti", "4g", 0.1745, 0.6745, 0], ["Ru", "2c", 0, 0.5, 0.5], ["Ru", "8j", 0.0725, 0.2122, 0.5], ["Ge", "2a", 0, 0, 0], ["B", "4g", 0.3751, 0.8751, 0]], "relaxed_in": "r²SCAN", "before_relaxation": {"source": "a calculated one from the Alexandria database", "space_group": "P4/mbm", "cell": {"a": 9.221, "c": 2.991}, "sites": [["Ti", "4g", 0.1746, 0.6746, 0], ["Ru", "2c", 0, 0.5, 0.5], ["Ru", "8j", 0.072, 0.2126, 0.5], ["Ge", "2a", 0, 0, 0], ["B", "4g", 0.3751, 0.8751, 0]]}}, "notes_on_the_results": {"notes": ["The formation energy is relative to ω-Ti (lower in r²SCAN than its usual form), hcp Ru, diamond Ge and α-rhombohedral B.", "The relaxed crystal is itself among the listed phases, one from Alexandria.", "No lower state came from starting with parallel or opposed spins."]}, "run_times": {"relaxation_and_ground_state": ["The learned potential PET-MAD, first guess at the structure, which DFT may not use (20 atoms): 16 s on 4 vCPUs (AMD EPYC).", "r²SCAN single point, 6 runs (20 atoms): from 17 s (144 k-points, light settings) to 36 s (126 k-points, spin-polarised, light settings) on 4 vCPUs (Intel Xeon), summing to 2.8 min.", "r²SCAN single point, 6 runs: from 8 s (20 atoms, 126 k-points, spin-polarised, light settings) to 17 s (40 atoms, 72 k-points, spin-polarised, light settings) on 16 vCPUs, summing to 73 s.", "r²SCAN relaxation, 2 runs (20 atoms): 11 s (144 k-points, 6 steps) and 14 s (352 k-points, 4 steps) on 16 vCPUs (AMD EPYC).", "r²SCAN single point with band energies (20 atoms, 162 k-points, bands at 120 k-points): 21 s on 16 vCPUs (Intel Xeon).", "Together these used 44 vCPU-minutes."]}}